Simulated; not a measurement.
{"formula": "MnFe2O4", "space_group": "Fd-3m", "property": "the elastic constants, and the bulk, shear and Young's moduli", "method": {"name": "small strains, starting from the crystal as relaxed in revPBE", "program": "our DFT code", "run_in": "revPBE", "as_run": ["Our DFT code strained the relaxed crystal, in revPBE."], "in_general": "The cell is strained slightly along each independent direction, its atoms are relaxed, and the elastic constants are read from the stresses, in the ground state's own method and magnetic order. The moduli are Hill's means for a dense polycrystal at 0 K. They say how a perfect crystal gives at first, and nothing of when it yields or breaks. Our DFT code, VASP or ABINIT gives the forces and stresses, and our own scripts fit the constants to them. Outside our DFT code they also relax the atoms, and they correct VASP's stress for its cutoff.", "caveats": ["The ground state's runs didn't search the filling of the open d or f shell, so a state of lower energy, perhaps with a gap, may have been missed.", "It is calculated as a normal spinel, with all the Mn on the tetrahedral sites. Real samples are partly inverted."]}, "notes": ["Our DFT code strained the relaxed crystal, in revPBE."], "values": {"bulk_modulus_in_GPa": 142, "shear_modulus_in_GPa": 51, "Young's_modulus_in_GPa": 137}, "structure": {"origin_choice": 2, "cell": {"a": 8.529}, "sites": [["Mn", "8a", 0.125, 0.125, 0.125], ["Fe", "16d", 0.5, 0.5, 0.5], ["O", "32e", 0.2561, 0.2561, 0.2561]], "relaxed_in": "revPBE", "starting_structure": "a measured one from the Crystallography Open Database"}, "notes_on_the_results": {"notes": ["Elastic constants in GPa (atoms relaxed under strains of about 2%): C₁₁ = 187, C₁₂ = 119, C₄₄ = 67.4.", "A polycrystal, by Hill's mean: bulk modulus 142 GPa, shear modulus 51.2 GPa, Young's modulus 137 GPa, Poisson's ratio 0.34."]}, "run_times": {"this_calculation": ["Our DFT code, revPBE relaxation in a fixed cell for the elastic constants, 3 runs (14 atoms, 11×11×11 k-mesh, spin-polarised): from 8 s (1 step) to 2.0 min (5 steps) on 16 vCPUs (AMD EPYC), summing to 3.7 min."]}}